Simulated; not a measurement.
{"formula": "CaScAs", "space_group": "P4/nmm", "property": "a calculation that gave no result", "of": {"calculation": "magnetocrystalline anisotropy", "settings": {"functional": "r2SCAN", "self-consistent": false}}, "method": {"name": "magnetocrystalline anisotropy, for the crystal as relaxed in r²SCAN", "program": "dft"}, "caution": "The crystal's structure or ground state is in some doubt; see the notes after the results.", "structure": {"origin_choice": 2, "cell": {"a": 4.23, "c": 7.867}, "sites": [["Ca", "2c", 0.25, 0.25, 0.35], ["Sc", "2a", 0.75, 0.25, 0], ["As", "2c", 0.25, 0.25, 0.7475]], "relaxed_in": "r²SCAN", "starting_structure": "a calculated one from the Alexandria database"}, "ground_state": {"method": "r²SCAN", "program": "dft", "energy_above_hull_meV_per_atom": 58, "magnetic_order": "antiferromagnetic"}, "notes_on_the_results": {"notes": ["The anisotropy is not settled, since the spins' response to spin–orbit coupling could not be solved.", "The remaining notes are on the crystal's structure and ground state.", "DFT often gives a metal weak moments that the real one lacks, so this one's may not be real.", "In its magnetic order, a distortion strains the crystal by up to 1.1%, which is averaged out in the structure that is given."]}, "run_times": {"this_calculation": ["r²SCAN single point with force-theorem magnetic anisotropy, stopped by an error (12 atoms, 144 k-points, spin-polarised): 76 s on 16 vCPUs (Intel Xeon)."]}}